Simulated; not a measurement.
{"formula": "K2TiO3", "space_group": "Cmcm", "property": "point defect", "of": {"defect": "Cr on Ti's site"}, "method": {"name": "DD-RSH-CAM supercell at one k-point, with the atoms held where r²SCAN left them after a search in PBEsol, and corrected for its size", "program": "VASP 6.6.1, with our DFT code for the band gap and the permittivities, and pydefect 0.10.1 for the correction", "known_error": "Only four levels of V to Ni in semiconductors were checked, which were 0.5 eV from measured ones on average and up to 1.2."}, "notes": ["Charges from +2 to −2 were calculated, in a supercell of 72 atoms whose images lie 10.0 Å apart. There, at one mean-value k-point, away from Γ, VASP relaxed 29 defect structures with PBEsol, and then, with r²SCAN, the best at each charge that the defect held. A relaxation stops, often at its first step in the second functional, once it is predicted to gain under 4 meV more in the first or 8 meV in the second, and that gain is counted. One that runs out of steps may have up to 50 meV left. The size correction (after Kumagai and Oba) uses a static permittivity of 7 to 24 by axis.", "VASP then ran DD-RSH-CAM on five of the defect's structures and on the perfect cell, with the atoms held. Those are the states that were stable in r²SCAN or might become so, with any other spin that lay lowest in PBEsol but that neither of the two could hold, and the hybrid hasn't tested any other charge. The valence-band top is the perfect cell's highest level, moved by r²SCAN's step from its k-point to the true top, and the gap of 7.5 eV is DD-RSH-CAM's by our DFT code. DD-RSH-CAM's share of exact exchange falls from 100% at short range to 32% at long range, which is the inverse of the crystal's electronic permittivity, and is half way between at 0.3 Å. Where a band edge is made of d levels whose shell isn't full, DD-RSH-CAM's gap can be far too wide: by 1 to 3 eV in the monoxides from MnO to NiO (Liu et al., 2020, J. Phys.: Condens. Matter 32, 015502). In our tests it is 0.7 eV too wide in TiO₂, whose shell is empty, and in LiCoO₂, whose cobalt has no moment, it is 6.5 eV where HSE06 gives 4.2.", "Only the nearest neighbours are listed, so longer bonds may be left out.", "The remaining notes are on the crystal's structure and ground state.", "In a wide-gap oxide of Ti, V, Nb, Ta, Mo or W, the gap in r²SCAN is typically 0 to 15% below the measured edge of absorption, by our tests."], "caution": "Some of these results are doubtful; see the notes after them.", "structure": {"cell": {"a": 10.029, "b": 6.955, "c": 5.446}, "sites": [["K", "8g", 0.1624, 0.1482, 0.25], ["Ti", "4c", 0, 0.5852, 0.25], ["O", "4c", 0, 0.8379, 0.25], ["O", "8e", 0.3737, 0, 0]], "relaxed_in": "r²SCAN", "starting_structure": "a calculated one from the Materials Project"}, "values": {"host_band_gap_eV": 7.45, "stable_charges": [2, 1, 0, -1, -2], "transition_levels": [{"charges": "+2/+1", "above_valence_band_eV": 0.06, "below_conduction_band_eV": 7.4}, {"charges": "+1/0", "above_valence_band_eV": 2.47, "below_conduction_band_eV": 4.98}, {"charges": "0/-1", "above_valence_band_eV": 4.25, "below_conduction_band_eV": 3.2}, {"charges": "-1/-2", "above_valence_band_eV": 6.53, "below_conduction_band_eV": 0.92}]}, "ground_state": {"method": "r²SCAN", "program": "our DFT code", "energy_above_hull_meV_per_atom": 0, "magnetic_order": "none"}, "notes_on_the_results": {"notes": ["As the Fermi level rises through the gap, the defect's charge goes from +2 to +1, then 0, then −1, then −2. (+2/+1) lies 0.06 eV above the valence-band top and 7.40 eV below the conduction-band bottom. (+1/0) lies 2.47 eV above the valence-band top and 4.98 eV below the conduction-band bottom. (0/−1) lies 4.25 eV above the valence-band top and 3.20 eV below the conduction-band bottom. (−1/−2) lies 6.53 eV above the valence-band top and 0.92 eV below the conduction-band bottom.", "Counting from the valence-band top, the study from r²SCAN's energies, in HSE06's gap of 5.2 eV, has (+2/+1) at 0.52 eV; (+1/0) at 2.57 eV; (0/−1) at 3.99 eV. That puts (+2/+1) 4.67 eV, (+1/0) 2.63 eV and (0/−1) 1.20 eV below HSE06's conduction-band bottom.", "At a charge of +2, it has 5 O at 1.63 to 1.79 Å, where Ti had 5 O at 1.76 to 1.95 Å. At a charge of +1, with one unpaired electron and 75% of the atoms' spin on one Cr, it has 5 O at 1.64 to 1.85 Å, where Ti had 5 O at 1.76 to 1.95 Å. At a charge of 0, with two unpaired electrons and 90% of the atoms' spin on one Cr, it has 5 O at 1.73 to 1.99 Å, where Ti had 5 O at 1.76 to 1.95 Å. At a charge of −1, with three unpaired electrons and 96% of the atoms' spin on one Cr, it has 5 O at 1.84 to 1.98 Å, where Ti had 5 O at 1.76 to 1.95 Å. At a charge of −2, with two unpaired electrons and 71% of the atoms' spin on one Cr, it has 5 O at 1.84 to 1.98 Å, where Ti had 5 O at 1.76 to 1.95 Å.", "At a charge of −2, DD-RSH-CAM leaves a force of 2.8 eV/Å, net of any in the perfect cell, on an atom, so that state might gain up to some tenths of an eV by relaxing.", "At a charge of +2 and 0 at least one starting structure didn't settle, or rearranged the whole cell, and is left out. Where Cr has a partly filled d or f shell, its levels are less sure, since its structures and spins come from semilocal functionals, and a hybrid too can misplace such a shell. That near the valence-band top, and at so high a charge, (+2/+1) may not lie in the gap at all, given the error of the correction for the cell's size.", "In the study in r²SCAN, the last hole at a charge of +2 is bound hardly more deeply, if at all, than one that traps itself in the perfect crystal, which gains 0.72 eV with its self-interaction avoided. So it may belong or pass to the host, and that charge may not be stable. In the study in r²SCAN, the last electron at a charge of −2 is bound hardly more deeply, if at all, than one that traps itself in the perfect crystal, which gains 0.59 eV with its self-interaction avoided. So it may belong or pass to the host, and that charge may not be stable."]}, "run_times": {"this_property": ["Our DFT code, r²SCAN DFPT permittivity and Born charges with their ground state (12 atoms, 75 k-points, further k-points of its own for the field's response): 9 s on 16 vCPUs (AMD EPYC).", "Our DFT code, RPA@r²SCAN dielectric matrix at one q-point with its ground state (12 atoms, 4 k-points, 792 empty bands, 150 eV screening cutoff): 13 s on 16 vCPUs (AMD EPYC).", "Our DFT code, DD-RSH-CAM single point (12 atoms, 36 k-points): 18 s on 16 vCPUs (AMD EPYC).", "Our DFT code, DD-RSH-CAM's screened stand-in single point with band energies (12 atoms, 36 k-points, bands at 2 k-points): 49 s on 16 vCPUs (Intel Xeon).", "Our DFT code, r²SCAN single point (12 atoms, 75 k-points): 8 s on 4 vCPUs (AMD EPYC).", "Our DFT code, HSE06 single point with band energies (12 atoms, 36 k-points, bands at 2 k-points): 36 s on 16 vCPUs (AMD EPYC).", "Our DFT code, r²SCAN single point with band energies (12 atoms, 90 k-points, bands at 4 k-points): 8 s on 4 vCPUs (AMD EPYC).", "Our DFT code, r²SCAN DFPT Γ-point phonons, permittivity and Born charges with their ground state (12 atoms, 75 k-points, further k-points of its own for the field's response): 27 s on 16 vCPUs (AMD EPYC).", "pydefect, finite-size charge corrections, 29 runs: 2 to 4 s each on 4 vCPUs, summing to 65 s.", "Its runs, timed or not, include those on the perfect crystal, and the semilocal search for the defect's structures."]}}